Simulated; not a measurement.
{"formula": "BeSiN2", "space_group": "Pna2_1", "property": "the elastic constants, and the bulk, shear and Young's moduli", "method": {"name": "small strains, starting from the crystal as relaxed in SCAN", "program": "VASP 6.6.1", "run_in": "SCAN", "as_run": ["VASP strained the relaxed crystal, in SCAN."], "in_general": "The cell is strained slightly along each independent direction, its atoms are relaxed, and the elastic constants are read from the stresses, in the ground state's own method and magnetic order. The moduli are Hill's means for a dense polycrystal at 0 K. They say how a perfect crystal gives at first, and nothing of when it yields or breaks. Our DFT code, VASP or ABINIT gives the forces and stresses, and our own scripts fit the constants to them. Outside our DFT code they also relax the atoms, and they correct VASP's stress for its cutoff."}, "notes": ["VASP strained the relaxed crystal, in SCAN."], "values": {"bulk_modulus_in_GPa": 237, "shear_modulus_in_GPa": 190, "Young's_modulus_in_GPa": 450}, "structure": {"cell": {"a": 4.963, "b": 5.733, "c": 4.667}, "sites": [["Be", "4a", 0.0828, 0.1253, 0], ["Si", "4a", 0.085, 0.625, -0.0003], ["N", "4a", 0.0848, 0.1282, 0.3797], ["N", "4a", 0.0791, 0.622, 0.3739]], "relaxed_in": "SCAN", "starting_structure": "a measured one from the Crystallography Open Database"}, "notes_on_the_results": {"notes": ["Elastic constants in GPa (atoms relaxed under strains of about 1%, x along a and y in the plane of a and b): C₁₁ = 532, C₁₂ = 124, C₁₃ = 78.5, C₂₂ = 495, C₂₃ = 78.6, C₃₃ = 545, C₄₄ = 169, C₅₅ = 161, C₆₆ = 197.", "A polycrystal, by Hill's mean: bulk modulus 237 GPa, shear modulus 190 GPa, Young's modulus 450 GPa, Poisson's ratio 0.18."]}, "run_times": {"this_calculation": ["The learned potential PET-OMat, finite-difference Hessian to precondition DFT's relaxation, 6 runs (16 atoms): 11 to 14 s each on 4 vCPUs (AMD EPYC), summing to 78 s.", "VASP, SCAN relaxation in a fixed cell for the elastic constants, 6 runs (16 atoms, 150 k-points, 3 steps): 3.5 to 5.3 min each on 16 vCPUs, summing to 25 min.", "Together these used 6.9 vCPU-hours."]}}